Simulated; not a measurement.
{"material": "amorphous SiO₂/largely crystalline HfO₂ with an oxide layer of Th", "family": "dipole layers between amorphous silica and largely crystalline hafnia", "design": {"dopant": "Th", "codopant": null, "share": 50}, "added_cations_1e14_per_cm2": {"Th": 7.26}, "method": "Learned potentials made this structure. NEP89 quenched the two films, and PET-MAD relaxed them, and then, with every mass set to 25 u, melted the middle of the stack at 5000 K, held it at 3200 K for 4.5 ps, cooled it to 1400 K in 9 ps and then to 100 K, and relaxed it. r²SCAN at 500 eV (PAW, Γ point, dipole correction) then relaxed it for up to 12 steps, towards 0.12 eV/Å. Atoms tagged 0 stayed where the potentials put them, and those tagged 2 moved as one body. The undoped stacks' and crystalline oxides' values were calculated beforehand in the DFT code, with the same PAW files. A threshold shift is the vacuum step of a blank, which is the same stack with a layer of HfO₂, less this stack's.", "check_against_measurements": "This method missed its check: for six elements, differences between mean shifts were 0.32 V off, where 0.25 was allowed and predicting no change gives 0.44. That supports a large change's direction, and not its size. The other quantities are unchecked. No measured shift was compared for Th.", "limits": "There is no silicon channel, gate metal or fixed charge, and the layer was put at the interface by hand. The potentials have no explicit long-range electrostatics. PET-MAD's energies favour large dipoles more than r²SCAN's do, so it probably exaggerates differences between layers. The slab's free faces can set its gap. The melt's height is fixed by an assumed volume for each oxide, which the added thickness mostly repeats.", "note": "This is one small glass. Its step scatters from glass to glass by 0.6 to 1.2 V, depending on the layer, so only the mean of many is a prediction. A state's shares are as the DFT code divides it among the atoms, and another division would give other shares.", "zero_of_the_shifts": "The blank only adds HfO₂ to HfO₂, which should shift nothing, yet its vacuum step lies 0.26 ± 0.05 V from that of the stack with no layer, for an unknown cause. So the zero of these shifts is unsure by about that much, and those from the blank were mostly more negative than the measured ones.", "threshold_shift_of_all_cells_V": {"mean": -0.469, "standard_error": 0.066, "cells": 127, "mean_from_the_stack_with_no_layer": -0.197}, "r2SCAN": {"vacuum_step_hafnia_less_silica_eV": -1.803, "slab_gap_eV": 3.711, "highest_filled_state_shares": {"O": 0.95, "Si": 0.04, "Hf": 0.0, "Th": 0.01}, "lowest_empty_state_shares": {"O": 0.44, "Si": 0.0, "Hf": 0.35, "Th": 0.22}, "threshold_shift_V": -0.12, "largest_force_left_eV_per_angstrom": 0.312, "dopants": {"Th": {"effective_coordination_number": 5.2, "oxygen_bond_angstrom": 2.321, "share_of_its_oxygens_on_Si": 0.46, "share_of_its_oxygens_on_Hf": 0.54}}, "Si_O_Si_bridges": 41, "oxygens_on_one_Si": 14, "O_O_bonds": 0}, "structure_from_the_learned_potentials": {"cell_angstrom": [10.5, 10.5, 30.0], "elements": "O O O O O Si O Si O O O O Si O Si O Si O Si O O O O Si O Si Si Si O Si O O O Si O Si Si O Si Si O O Si O O Si O Si O O O O O O O Si Si O O O O Si O O O O O O Si O O Si O O O O Hf O Hf Hf Hf Hf O O O O O O O Hf O O O O O O Hf O Hf Hf O O O O O O Hf O O O O Hf O Hf O O O Hf O Hf O O O O Hf O O O O O Hf Hf Hf O O Hf Hf O O Hf O Hf Hf Hf O O Th O Th O Th O O Th O O O O O O O Th O O Th Th O Th", "tags": "111010001010100110011111111010010001111111010010001100111010000001000010112111222221212221211121221211112122112121212222221122122212111112112112111111111111111111111111", "positions_angstrom": [[4.212, 1.938, 10.427], [2.405, 7.789, 10.077], [8.108, 4.798, 12.462], [7.817, 4.798, 8.112], [9.195, 7.055, 12.131], [1.522, 1.25, 6.361], [5.402, 3.393, 7.855], [4.64, 0.647, 6.492], [9.125, 9.842, 12.038], [2.52, 8.545, 5.541], [4.31, 4.714, 9.876], [1.077, 5.396, 6.842], [4.552, 0.553, 9.628], [9.558, 6.74, 8.073], [8.636, 4.002, 6.956], [9.588, 0.899, 9.52], [7.339, 4.778, 13.915], [3.071, 0.876, 6.247], [10.462, 2.067, 8.715], [3.53, 0.573, 15.648], [2.822, 9.274, 12.343], [7.476, 6.47, 9.93], [8.027, 5.502, 15.251], [1.154, 7.752, 14.014], [9.869, 3.562, 16.89], [1.687, 8.552, 11.314], [6.627, 9.028, 10.383], [1.106, 8.886, 6.259], [5.501, 8.003, 9.897], [4.436, 5.568, 5.86], [0.708, 10.421, 5.798], [0.544, 2.933, 9.976], [4.964, 9.688, 5.859], [10.241, 6.297, 6.654], [1.336, 2.779, 5.756], [3.787, 8.225, 13.258], [3.827, 2.65, 11.852], [8.161, 9.289, 9.77], [8.443, 8.442, 12.577], [9.49, 10.04, 10.425], [4.053, 6.894, 12.392], [9.597, 5.222, 10.182], [2.011, 4.146, 6.388], [0.546, 9.46, 10.567], [1.316, 8.785, 7.885], [4.153, 4.334, 8.34], [0.554, 1.897, 12.45], [5.995, 3.208, 6.331], [0.04, 7.7, 5.876], [4.352, 5.691, 7.481], [1.06, 7.538, 12.408], [5.036, 8.874, 14.026], [7.597, 3.036, 6.225], [9.241, 5.176, 5.986], [3.177, 10.157, 9.529], [0.862, 3.212, 11.55], [9.43, 5.473, 11.776], [9.753, 3.099, 7.697], [0.198, 4.558, 12.251], [5.626, 4.54, 5.466], [3.855, 8.33, 7.78], [4.02, 8.399, 6.15], [4.667, 7.1, 5.414], [5.421, 1.825, 5.727], [1.115, 1.322, 7.906], [5.839, 10.463, 10.448], [2.792, 3.655, 7.741], [5.012, 0.698, 8.077], [2.661, 8.774, 8.802], [3.067, 4.83, 5.346], [2.358, 5.901, 16.824], [8.626, 5.834, 9.042], [2.068, 0.652, 20.988], [8.242, 8.477, 14.164], [2.18, 2.103, 24.652], [4.974, 6.168, 15.957], [3.901, 5.052, 20.382], [7.66, 1.058, 18.484], [7.43, 8.501, 24.226], [2.178, 5.914, 23.13], [0.43, 8.502, 24.228], [0.43, 3.25, 24.228], [7.43, 7.028, 22.838], [7.384, 3.427, 17.197], [0.429, 9.752, 22.643], [0.373, 6.678, 14.906], [0.43, 1.779, 22.838], [5.681, 7.356, 24.652], [0.43, 4.502, 22.645], [8.69, 1.725, 16.884], [9.178, 9.795, 24.599], [10.224, 1.184, 18.264], [9.125, 6.055, 20.932], [4.828, 3.312, 15.934], [9.179, 2.103, 24.651], [10.407, 8.762, 19.169], [3.93, 8.5, 24.229], [7.429, 1.778, 22.837], [5.486, 3.253, 17.904], [5.679, 5.914, 23.13], [0.866, 9.227, 14.61], [2.04, 5.553, 20.935], [10.296, 5.797, 18.587], [6.424, 3.217, 19.843], [2.179, 7.354, 24.654], [8.972, 3.392, 20.444], [5.678, 0.665, 23.127], [9.179, 7.354, 24.653], [5.746, 0.694, 20.963], [5.714, 5.825, 21.058], [3.927, 4.5, 22.646], [8.626, 5.078, 17.142], [7.429, 9.751, 22.642], [7.599, 1.556, 20.304], [3.928, 9.75, 22.644], [3.792, 3.115, 19.992], [2.177, 9.796, 24.602], [2.179, 0.665, 23.128], [0.43, 7.029, 22.839], [9.18, 0.666, 23.126], [5.679, 2.105, 24.652], [5.679, 4.546, 24.604], [6.124, 5.857, 13.666], [2.262, 3.277, 15.019], [7.429, 3.25, 24.228], [3.93, 1.778, 22.839], [1.159, 3.36, 19.271], [3.929, 7.027, 22.842], [7.427, 4.501, 22.645], [2.176, 4.545, 24.605], [8.844, 7.426, 19.274], [9.18, 5.915, 23.129], [7.464, 4.754, 20.536], [4.53, 4.954, 18.379], [4.746, 1.42, 18.099], [0.428, 0.145, 19.772], [3.786, 1.164, 20.067], [9.179, 4.544, 24.601], [4.23, 9.722, 19.43], [3.968, 6.859, 17.575], [5.68, 9.796, 24.601], [0.253, 4.635, 20.354], [3.836, 10.118, 17.381], [3.93, 3.25, 24.229], [3.992, 7.068, 19.616], [7.558, 5.696, 18.776], [1.425, 2.615, 17.239], [3.717, 1.46, 12.994], [5.573, 1.638, 14.576], [0.136, 1.366, 15.745], [0.694, 7.47, 16.955], [5.192, 8.558, 17.062], [7.256, 8.404, 19.797], [1.609, 0.924, 14.115], [9.296, 0.621, 20.919], [2.584, 8.496, 17.421], [2.768, 7.502, 14.388], [7.287, 0.861, 15.707], [8.764, 7.312, 17.193], [2.294, 0.692, 18.462], [2.453, 3.495, 11.711], [5.333, 8.501, 20.756], [6.949, 8.411, 11.897], [4.779, 3.714, 12.666], [3.662, 4.914, 14.557], [6.586, 7.709, 15.339], [7.046, 3.238, 14.212], [5.625, 6.067, 11.044]]}, "structure_after_r2SCAN": {"cell_angstrom": [10.5, 10.5, 30.0], "elements": "O O O O O Si O Si O O O O Si O Si O Si O Si O O O O Si O Si Si Si O Si O O O Si O Si Si O Si Si O O Si O O Si O Si O O O O O O O Si Si O O O O Si O O O O O O Si O O Si O O O O Hf O Hf Hf Hf Hf O O O O O O O Hf O O O O O O Hf O Hf Hf O O O O O O Hf O O O O Hf O Hf O O O Hf O Hf O O O O Hf O O O O O Hf Hf Hf O O Hf Hf O O Hf O Hf Hf Hf O O Th O Th O Th O O Th O O O O O O O Th O O Th Th O Th", "tags": "111010001010100110011111111010010001111111010010001100111010000001000010112111222221212221211121221211112122112121212222221122122212111112112112111111111111111111111111", "positions_angstrom": [[3.988, 1.946, 10.382], [2.35, 7.71, 9.974], [7.84, 4.615, 12.2], [7.817, 4.798, 8.112], [8.968, 6.924, 12.3], [1.522, 1.25, 6.361], [5.402, 3.393, 7.855], [4.64, 0.647, 6.492], [9.085, 9.737, 12.075], [2.52, 8.545, 5.541], [4.252, 4.672, 9.883], [1.077, 5.396, 6.842], [4.462, 0.581, 9.607], [9.558, 6.74, 8.073], [8.636, 4.002, 6.956], [9.617, 0.889, 9.552], [7.019, 4.546, 13.639], [3.071, 0.876, 6.247], [10.462, 2.067, 8.715], [2.676, 0.203, 15.486], [2.364, 9.124, 12.337], [7.521, 6.585, 9.888], [7.721, 5.202, 14.994], [0.955, 7.233, 13.71], [9.395, 3.118, 16.626], [1.468, 8.3, 11.173], [6.537, 9.122, 10.35], [1.106, 8.886, 6.259], [5.497, 8.102, 9.738], [4.436, 5.568, 5.86], [0.708, 10.421, 5.798], [0.499, 2.988, 9.936], [4.964, 9.688, 5.859], [10.241, 6.297, 6.654], [1.336, 2.779, 5.756], [3.545, 8.166, 13.114], [3.454, 2.442, 11.844], [8.045, 9.414, 9.754], [8.28, 8.385, 12.626], [9.405, 10.024, 10.427], [4.025, 7.138, 12.016], [9.572, 5.237, 10.201], [2.011, 4.146, 6.388], [0.359, 9.25, 10.471], [1.316, 8.785, 7.885], [4.153, 4.334, 8.34], [0.204, 1.734, 12.254], [5.995, 3.208, 6.331], [0.04, 7.7, 5.876], [4.352, 5.691, 7.481], [0.914, 7.087, 12.086], [4.679, 8.892, 13.98], [7.597, 3.036, 6.225], [9.241, 5.176, 5.986], [3.123, 10.148, 9.54], [0.594, 3.126, 11.55], [9.221, 5.382, 11.77], [9.753, 3.099, 7.697], [-0.105, 4.393, 12.314], [5.626, 4.54, 5.466], [3.855, 8.33, 7.78], [4.02, 8.399, 6.15], [4.667, 7.1, 5.414], [5.421, 1.825, 5.727], [1.115, 1.322, 7.906], [5.721, 10.545, 10.508], [2.792, 3.655, 7.741], [5.012, 0.698, 8.077], [2.661, 8.774, 8.802], [3.067, 4.83, 5.346], [2.002, 5.416, 16.551], [8.626, 5.834, 9.042], [1.615, 0.318, 20.706], [7.931, 8.39, 14.183], [1.734, 1.74, 24.332], [4.582, 5.807, 15.653], [3.461, 4.67, 20.061], [7.173, 0.638, 18.181], [6.984, 8.138, 23.905], [1.732, 5.552, 22.81], [-0.017, 8.139, 23.908], [-0.016, 2.888, 23.907], [6.984, 6.665, 22.517], [6.872, 3.044, 16.937], [-0.017, 9.39, 22.323], [0.396, 5.975, 14.543], [-0.016, 1.417, 22.518], [5.234, 6.993, 24.331], [-0.016, 4.14, 22.325], [8.215, 1.319, 16.583], [8.731, 9.432, 24.278], [9.746, 0.772, 18.034], [8.692, 5.697, 20.62], [4.25, 2.906, 15.756], [8.732, 1.74, 24.331], [9.98, 8.348, 18.837], [3.484, 8.138, 23.908], [6.982, 1.415, 22.517], [4.973, 2.822, 17.699], [5.233, 5.552, 22.809], [0.4, 8.575, 14.425], [1.609, 5.183, 20.637], [9.85, 5.395, 18.252], [6.031, 2.814, 19.568], [1.733, 6.991, 24.334], [8.569, 3.024, 20.119], [5.232, 0.302, 22.807], [8.733, 6.991, 24.333], [5.296, 0.314, 20.646], [5.277, 5.427, 20.742], [3.481, 4.138, 22.326], [8.162, 4.621, 16.865], [6.983, 9.389, 22.321], [7.172, 1.143, 19.986], [3.481, 9.388, 22.324], [3.481, 2.716, 19.553], [1.731, 9.433, 24.282], [1.732, 0.303, 22.808], [-0.016, 6.666, 22.518], [8.733, 0.303, 22.806], [5.233, 1.742, 24.332], [5.232, 4.184, 24.284], [5.955, 5.768, 13.355], [1.619, 2.801, 14.848], [6.983, 2.887, 23.908], [3.483, 1.416, 22.518], [0.819, 3.019, 18.968], [3.483, 6.664, 22.521], [6.981, 4.139, 22.324], [1.73, 4.183, 24.284], [8.413, 7.04, 18.956], [8.733, 5.552, 22.808], [7.046, 4.367, 20.223], [4.17, 4.611, 18.092], [4.241, 0.957, 17.788], [-0.006, -0.286, 19.491], [3.34, 0.753, 19.775], [8.733, 4.181, 24.281], [3.722, 9.321, 19.161], [3.581, 6.476, 17.29], [5.234, 9.433, 24.281], [-0.162, 4.252, 20.008], [3.314, 9.693, 17.097], [3.483, 2.887, 23.909], [3.549, 6.668, 19.335], [7.125, 5.34, 18.485], [0.943, 2.055, 16.952], [3.184, 1.134, 12.785], [5.173, 1.43, 14.288], [-0.457, 0.848, 15.471], [0.233, 7.02, 16.586], [4.745, 8.187, 16.84], [6.847, 8.051, 19.486], [1.06, 0.43, 13.827], [8.855, 0.227, 20.633], [2.118, 8.021, 17.14], [2.588, 7.196, 14.094], [6.806, 0.543, 15.4], [8.354, 6.952, 16.877], [1.781, 0.206, 18.228], [2.174, 3.45, 11.831], [4.918, 8.114, 20.421], [6.835, 8.469, 11.85], [4.408, 3.302, 12.841], [2.926, 4.492, 14.545], [6.207, 7.393, 15.136], [6.725, 3.007, 13.952], [5.595, 6.159, 10.88]]}, "run_times": ["melt and quench of 2 cells with the learned potential PET-MAD, 64 runs (168 atoms): 2,776 to 5,001 s each on 4 vCPUs (AMD EPYC, Intel Xeon).", "r²SCAN relaxation, 127 runs (168 atoms): 162 to 802 s each on 16 vCPUs (AMD EPYC, Intel Xeon).", "HSE06 single point, 4 runs (168 atoms): 509 to 933 s each on 16 vCPUs (AMD EPYC, Intel Xeon)."]}